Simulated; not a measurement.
{"formula": "ScAg8", "space_group": "I4/mmm", "property": "optical response and colour of a metal", "method": {"name": "r²SCAN", "program": "dft", "known_error": "In our tests on 21 metals, its reflectance near 633 nm missed the measured one by 4 percentage points in the median, but by 19 to 28 in copper, TiN and AuAl₂, and in an earlier test by 38 in VN."}, "notes": ["The spectrum is that of independent particles, without local fields or spin–orbit coupling. The free electrons' damping isn't calculated, but taken as 0.1 eV. The transitions between bands are smeared by 0.1 eV, and their lifetimes, which would smooth peaks and dips, are left out.", "A reflectance is a flat surface's at normal incidence, and the colour is that of its mirror reflection in daylight. They and ε are means over polarisations. The film is free-standing and has that mean ε, and the sunlight is AM1.5G. The sphere is far smaller than the wavelength, and a value for a range is a mean over photon energy. The dip is the lowest clear local minimum from 390 to 750 nm, and its place is only rough.", "r²SCAN puts the filled d bands of Ag too high, so any transitions from them begin too low, in a true metal by some tenths of an eV.", "The lowest plasmon is taken as the first energy at which ε₁ rises through zero with an ε₂ under 2, or under 5 if that zero is sharp. The strongest peak of energy loss can lie far higher. Over 8 eV ε₁ often grazes zero, so the plasmon can be many eV wide, and another zero could have counted. Its energy hasn't been tested against measurement."], "values": {"unscreened_plasma_energy_of_free_electrons_eV": 5.04, "least_unscreened_plasma_energy_over_polarisations_eV": 4.84, "polarisation_of_plasmon_and_onset": "along c", "lowest_plasmon_eV": 8.26, "interband_onset_eV": null, "reflectance_percent": {"450 nm": 66, "550 nm": 48, "633 nm": 66, "650 nm": 69}, "permittivity_at_633_nm": {"ε1": -8.5, "ε2": 8.8}, "dip_in_reflectance": {"wavelength_nm": 550, "reflectance_percent": 48}, "interband_ε2": {"0.5 eV": 112, "0.75 eV": 52, "1 eV": 35, "1.25 eV": 21, "1.5 eV": 15, "2 eV": 8.3, "3 eV": 7.3, "5 eV": 6.6}, "plasmonic_quality_−ε1/ε2_at_633_nm": 0.97, "colour_CIELAB": {"L*": 78, "a*": 13, "b*": -10, "C*": 17}, "sunlight_absorbed_by_an_opaque_piece_percent": 29, "daylight_through_a_10_nm_film_percent": 36, "width_of_hyperbolic_range_eV": 0.0, "absorption_of_a_small_sphere_in_water_um2_per_um3": {"400 to 700 nm": 21, "700 to 1350 nm": 3.7}, "mean_interband_ε2_from_800_to_2500_nm": 39}, "structure": {"cell": {"a": 8.754, "c": 4.161}, "sites": [["Sc", "2a", 0, 0, 0], ["Ag", "8h", 0.3324, 0.3324, 0], ["Ag", "8i", 0.3341, 0, 0]], "relaxed_in": "r²SCAN", "starting_structure": "a calculated one from the Alexandria database"}, "ground_state": {"method": "r²SCAN", "program": "dft", "energy_above_hull_meV_per_atom": 56, "magnetic_order": "none"}, "notes_on_the_results": {"notes": ["The free electrons' plasma energy is 5.04 eV (4.8 across c and 5.4 along c). The plasmon is given for light polarised along c, where the crystal conducts best. That polarisation's ε₁ first rises through zero at 3.75 eV, but with an ε₂ of 4.8 that is too damped to count as a plasmon. With such a loss a zero counts only if its width is under a fifth of its energy, and this one's width is 2.87 eV. The lowest zero that is sharp, or has little loss, is the plasmon at 8.26 eV.", "Up to 8 eV, the mean ε₂ of the transitions between bands has local peaks of 16 at 2.6 eV and 7.2 at 4.8 eV. For light polarised along c, the ε₂ of the transitions between bands is already over 1 at 0.3 eV, the lowest energy that is looked at, so no onset is given. A clear window, in which it stays under 1 just above the plasmon, is looked for only where the plasmon lies under 5 eV.", "At 633 nm, depending on the polarisation, it reflects 65% across c and 69% along c, a contrast of 4 points.", "Between 0.5 and 5 eV, a small sphere of it in water absorbs with its most prominent peak at 3.44 eV, where its cross-section for each volume is 118 μm² per μm³ and ε is −3.3 + 3.1i. The sphere's plasmon needs ε₁ near −3.5 and a small ε₂.", "From 3.89 eV to 4.68 eV, ε₁ is negative for one polarisation and positive for another, and that is the widest of several such stretches. But to count as hyperbolic it has to be larger in size than ε₂ in both, and no such range is 0.05 eV wide. Within that stretch it comes nearest at 4.45 eV, where ε is 0.30 + 5.9i across c and −0.28 + 5.4i along c."]}, "run_times": {"this_property": ["r²SCAN single point with independent-particle optics (9 atoms, 375 k-points, 137 bands, k·p interpolation between the k-points): 59 s on 4 vCPUs (AMD EPYC)."]}}